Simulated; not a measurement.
{"formula": "C12H8CdN8", "space_group": "C2/c", "property": "effective masses", "method": {"name": "r²SCAN+rVV10 without spin–orbit coupling or phonons, as the bare bands' conductivity masses, averaged over each edge's carriers at 300 K", "program": "The DFT code and BoltzTraP2 26.3.1"}, "notes": ["A carrier's mass is the harmonic mean over directions.", "The distance to the next band is the least at one k-point, among the states within 0.1 eV of the edge.", "A density-of-states mass gives the effective density of states at 300 K, and can lie under the conductivity mass where a band isn't parabolic.", "Values are capped at 50 mₑ. A heavier mass is only rough, and the interpolation's noise can make it far too light.", "Coordinates of k are in the reciprocal axes of the conventional cell.", "The remaining notes are on the crystal's structure and ground state.", "r²SCAN makes azides too stable beside N₂. So an azide can seem stable though the real one would release energy by giving off N₂.", "The gap in r²SCAN+rVV10 is typically 20 to 30% too narrow, by our tests."], "caution": "Some of these results are doubtful; see the notes after them.", "structure": {"cell": {"a": 20.276, "b": 9.549, "c": 6.566, "beta": 108.26}, "sites": [["Cd", "4e", 0, 0.0979, 0.25], ["C", "8f", 0.0352, 0.3191, 0.7892], ["C", "8f", 0.0373, 0.4236, 0.2954], ["C", "8f", 0.0733, 0.5528, 0.3357], ["C", "8f", 0.1389, 0.2987, 0.428], ["C", "8f", 0.146, 0.5484, 0.4238], ["C", "8f", 0.1788, 0.4208, 0.4714], ["N", "8f", 0.0736, 0.0052, 0.068], ["N", "8f", 0.0704, 0.2996, 0.3403], ["N", "8f", 0.1289, 0.9489, 0.571], ["N", "8f", 0.1819, 0.0951, 0.0704], ["H", "8f", 0.064, 0.2217, 0.8172], ["H", "8f", 0.1631, 0.1966, 0.467], ["H", "8f", 0.1753, 0.3545, -0.044], ["H", "8f", 0.2345, 0.415, 0.5449]], "relaxed_in": "r²SCAN+rVV10", "starting_structure": "a measured one from the Crystallography Open Database"}, "values": {"electron_mass_mₑ": 15, "electron_masses_by_direction_mₑ": {"along c": 7.3, "along b": 16, "normal to the bc plane": "over 50"}, "electron_density_of_states_mass_mₑ": 11, "effective_density_of_conduction_states_at_300_K_per_cm3": 9.5e+20, "conduction_bottom_at": "zone-boundary point k = (0.5, 0.5, 0)", "distance_to_the_next_conduction_band_eV": 0.06, "hole_mass_mₑ": 6.7, "hole_masses_by_direction_mₑ": {"along c": 2.3, "normal to the bc plane": "over 50", "along b": "over 50"}, "hole_density_of_states_mass_mₑ": 7.5, "effective_density_of_valence_states_at_300_K_per_cm3": 5.2e+20, "valence_top_at": "zone-boundary point k = (1, 0, 0)", "distance_to_the_next_valence_band_eV": 0.21}, "ground_state": {"method": "r²SCAN+rVV10", "program": "dft", "energy_above_hull_meV_per_atom": 262, "magnetic_order": "none"}, "notes_on_the_results": {"notes": ["The conduction band comes within 0.02 eV of its bottom at a point near k = (0, 0.52, 0) too.", "Electrons, whose edge lies at the zone-boundary point k = (0.5, 0.5, 0): 7.34 mₑ along c, 15.9 along b and 140 normal to the bc plane, with a harmonic mean of 14.5. Their band comes within 0.02 eV of that edge at a point near k = (0, 0.52, 0), where the gap counts as direct. Their density-of-states mass, with all bands and valleys, is 11.3 mₑ. At the edge's own wavevector, the next band lies 0.19 eV higher. Among the states within 0.1 eV of the edge, that vertical distance falls to about 0.06 eV.", "The valence band comes within 0.02 eV of its top at a point near k = (0, 0.52, 0) too.", "Holes, whose edge lies at the zone-boundary point k = (1, 0, 0): 2.33 mₑ along c, 62 normal to the bc plane and 350 along b, with a harmonic mean of 6.70. Their band comes within 0.02 eV of that edge at a point near k = (0, 0.52, 0), where the gap counts as direct. Their density-of-states mass, with all bands and valleys, is 7.52 mₑ. At the edge's own wavevector, the next band lies 0.33 eV lower. Among the states within 0.1 eV of the edge, that vertical distance falls to about 0.21 eV.", "The remaining notes are on the crystal's structure and ground state.", "The crystal's relaxation moved far from the starting structure.", "Its volume ends 8% smaller and its cell's b ends 7% shorter than in the measured structure from which it began. The calculation leaves out thermal and zero-point expansion."], "on_the_method": {"known_error": "We have no test on bands as narrow as its electrons' and holes', whose masses depend strongly on the functional, and whose real carriers often hop as small polarons."}}, "run_times": {"this_property": ["r²SCAN+rVV10 single point with band energies, 6 runs (58 atoms, 16 k-points): from 12 s (bands at 1 k-point) to 84 s (bands at 320 k-points) on 16 vCPUs (AMD EPYC), summing to 4.4 min.", "BoltzTraP2, band interpolation and Boltzmann transport (58 atoms, 10 bands, 306 irreducible k-points): 4 s on 4 vCPUs (AMD EPYC).", "Together these used 71 vCPU-minutes."]}}